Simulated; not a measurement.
{"pair": "He–Ni", "atomic_numbers": [2, 28], "series": ["Short-range repulsion between He and another atom", "Short-range repulsion between Ni and another atom"], "about": "The energy of two neutral atoms as they're pushed together, over that of the separate atoms in the same method. It sets how an ion scatters and slows in plasma etching, sputtering and implantation. Each value is that of the lowest electronic state found with the nuclei at rest. A real collision can be too fast to stay in that state, and can eject electrons, and in a solid the neighbours change the last few eV.", "method": "All-electron calculations in PySCF, spin-unrestricted, with scalar relativity (spin-free X2C), Gaussian nuclei, density fitting and no spin–orbit coupling. The basis is Dyall's uncontracted all-electron triple-zeta one, to which we added even-tempered diffuse functions, and d and f functions in its gaps. It has no counterpoise correction. Of the functionals, r²SCAN is the main one, and only ωB97M-V has a term for dispersion.", "search": "At each distance r²SCAN searched the spins and the numbers of filled σ, π, δ and φ orbitals, in the like double-zeta basis, with real orbitals and the symmetry C2v. It moved one electron at a time, tried the neighbouring distances' configurations and orbitals, and tried opposite spins on the two atoms. The other methods ranked up to twelve of its configurations within 2 eV of its lowest, in that basis. Its own lowest few and each of theirs were then run in the triple-zeta basis, where each method gives its lowest. They all start from r²SCAN's orbitals, so they can miss a state that it puts higher or lacks, as where Hartree–Fock would part the two spins further, or slide into another of the same symmetry. No solution's stability was tested, so one may be a saddle point, and too high. For each free atom, up to eight within 2 eV were run in every method. A d-block atom was also run from every high-spin filling of its s and d orbitals, and of their hybrids. Under about 100 eV, Hartree–Fock then made a like search of its own for the pair, and gives the lower of its two results. MP2 and CCSD(T) weren't run on that search's states.", "correlated_methods": "CCSD(T) is unrestricted MP2 in the triple-zeta basis, plus the difference between CCSD(T) and MP2 in the double-zeta one, without its highest empty orbitals. For the pair it's the lowest over the configurations that are lowest in r²SCAN, ωB97M-V or MP2. A run with an amplitude over 0.6 has broken down, and isn't counted, for the pair or for an atom. CCSD(T) also needs the same Hartree–Fock determinant in both bases. So under 100 eV it isn't given where a jump in the difference between their MP2 correlation energies suggests otherwise, as at about 0.2% of points. MP2 and CCSD(T) correlate all 30 electrons.", "formulas": "ZBL, Kr–C and Molière aren't calculations of this pair. They're the general screened Coulomb formulas that simulators of sputtering and implantation use, with the last two on Firsov's screening length, as in SDTrimSP's manual (Mutzke et al., report IPP 2019-02).", "numerical_checks": "A sample of 89 pairs was searched again, about twice as widely. Atoms with open d shells are the hardest to search, and there is one such atom in 39 of those pairs, and two in 14. Of the sample's 1845 distances, the second search was over 0.05 eV lower at 5 (at worst by 0.08 eV, for Mg–La at 2.2 Å, or 4% of its energy of 2.11 eV), and the first at 4 (at worst by 0.12 eV, for Br–Zr at 2 Å, or 7.1% of its energy of -1.67 eV). At 24 test geometries of 12 pairs, a much finer grid, exact integrals on the same density, and dropping fewer nearly dependent functions each moved r²SCAN's repulsion by at most 0.004 eV, and at most 0.7%.", "lab_check": "This sort of pair hasn't been checked against measurements, which we have only for pairs of noble gases. Pairs of noble gases missed our check against 26 curves of 14 pairs, which were fitted to the scattering of fast beams between 1954 and 1974, and mostly come from one review (Leonas, Sov. Phys. Usp. 15, 266 (1973)). At the middles of those curves, from 0.4 to 78 eV, r²SCAN's closest approach is off by a mean 5.4% (the mark was 5%, the signed mean is +3.7% and the worst 13%), CCSD(T)'s by 5.4% and the ZBL formula's by 9.7%. In its changes between pairs, of a mean 0.61 Å, r²SCAN is off by 21% (the mark was a third), with the right sign in 219 of the 222 over 0.1 Å.", "doubts": ["Some of these results are doubtful; see the notes after them."], "free_atoms_in_r²SCAN": {"He": {"spin": 0, "highest_filled_level_eV": -16.54}, "Ni": {"spin": 2, "highest_filled_level_eV": -5.02}}, "energies_eV": [{"distance_Å": 0.05, "r²SCAN": 11066.2, "LDA": 11065.0, "PBE0": 11065.8, "ωB97M-V": 11066.9, "Hartree–Fock": 11069.5, "MP2": 11065.9, "CCSD(T)": 11066.2, "ZBL": 11167.8, "Kr–C": 11382.9, "Molière": 10828.0}, {"distance_Å": 0.07, "r²SCAN": 6963.8, "LDA": 6962.4, "PBE0": 6963.3, "ωB97M-V": 6964.2, "Hartree–Fock": 6966.7, "MP2": 6963.2, "CCSD(T)": 6963.5, "ZBL": 7041.1, "Kr–C": 7182.8, "Molière": 6834.3}, {"distance_Å": 0.1, "r²SCAN": 4096.8, "LDA": 4095.0, "PBE0": 4096.3, "ωB97M-V": 4096.9, "Hartree–Fock": 4099.5, "MP2": 4096.1, "CCSD(T)": 4096.4, "ZBL": 4152.4, "Kr–C": 4233.6, "Molière": 4039.8}, {"distance_Å": 0.125, "r²SCAN": 2874.8, "LDA": 2872.6, "PBE0": 2874.2, "ωB97M-V": 2874.9, "Hartree–Fock": 2877.5, "MP2": 2874.2, "CCSD(T)": 2874.4, "ZBL": 2910.8, "Kr–C": 2967.2, "Molière": 2837.2}, {"distance_Å": 0.15, "r²SCAN": 2114.8, "LDA": 2112.4, "PBE0": 2114.2, "ωB97M-V": 2114.9, "Hartree–Fock": 2117.5, "MP2": 2114.4, "CCSD(T)": 2114.5, "ZBL": 2140.9, "Kr–C": 2184.6, "Molière": 2091.9}, {"distance_Å": 0.2, "r²SCAN": 1235.2, "LDA": 1233.1, "PBE0": 1234.6, "ωB97M-V": 1235.2, "Hartree–Fock": 1237.4, "MP2": 1234.9, "CCSD(T)": 1234.8, "ZBL": 1270.5, "Kr–C": 1305.0, "Molière": 1253.7}, {"distance_Å": 0.25, "r²SCAN": 762.9, "LDA": 761.3, "PBE0": 762.4, "ωB97M-V": 762.9, "Hartree–Fock": 764.8, "MP2": 762.5, "CCSD(T)": 762.4, "ZBL": 816.8, "Kr–C": 848.3, "Molière": 820.9}, {"distance_Å": 0.3, "r²SCAN": 490.8, "LDA": 489.4, "PBE0": 490.3, "ωB97M-V": 490.7, "Hartree–Fock": 492.4, "MP2": 490.3, "CCSD(T)": 490.2, "ZBL": 553.6, "Kr–C": 582.7, "Molière": 571.3}, {"distance_Å": 0.35, "r²SCAN": 327.5, "LDA": 326.1, "PBE0": 327.1, "ωB97M-V": 327.5, "Hartree–Fock": 329.2, "MP2": 327.0, "CCSD(T)": 326.9, "ZBL": 389.9, "Kr–C": 416.0, "Molière": 415.7}, {"distance_Å": 0.4, "r²SCAN": 226.1, "LDA": 224.6, "PBE0": 225.7, "ωB97M-V": 226.1, "Hartree–Fock": 228.0, "MP2": 225.6, "CCSD(T)": 225.6, "ZBL": 282.9, "Kr–C": 305.7, "Molière": 312.8}, {"distance_Å": 0.45, "r²SCAN": 160.9, "LDA": 159.3, "PBE0": 160.5, "ωB97M-V": 161.0, "Hartree–Fock": 163.2, "MP2": 160.4, "CCSD(T)": 160.5, "ZBL": 210.3, "Kr–C": 229.7, "Molière": 241.5}, {"distance_Å": 0.5, "r²SCAN": 117.5, "LDA": 115.8, "PBE0": 117.2, "ωB97M-V": 117.6, "Hartree–Fock": 120.2, "MP2": 117.1, "CCSD(T)": 117.3, "ZBL": 159.4, "Kr–C": 175.8, "Molière": 190.1}, {"distance_Å": 0.6, "r²SCAN": 66.06, "LDA": 64.24, "PBE0": 65.91, "ωB97M-V": 66.3, "Hartree–Fock": 69.65, "MP2": 65.58, "CCSD(T)": 66.08, "ZBL": 96.18, "Kr–C": 107.5, "Molière": 123.1}, {"distance_Å": 0.7, "r²SCAN": 38.27, "LDA": 36.44, "PBE0": 38.25, "ωB97M-V": 38.56, "Hartree–Fock": 42.49, "MP2": 37.71, "CCSD(T)": 38.45, "ZBL": 60.98, "Kr–C": 68.76, "Molière": 82.98}, {"distance_Å": 0.8, "r²SCAN": 22.19, "LDA": 20.41, "PBE0": 22.25, "ωB97M-V": 22.49, "Hartree–Fock": 26.68, "MP2": 21.54, "CCSD(T)": 22.38, "ZBL": 40.16, "Kr–C": 45.58, "Molière": 57.45}, {"distance_Å": 0.9, "r²SCAN": 12.76, "LDA": 11.04, "PBE0": 12.86, "ωB97M-V": 13.03, "Hartree–Fock": 17.18, "MP2": 12.14, "CCSD(T)": 12.91, "ZBL": 27.23, "Kr–C": 31.09, "Molière": 40.53}, {"distance_Å": 1.0, "r²SCAN": 7.31, "LDA": 5.657, "PBE0": 7.423, "ωB97M-V": 7.533, "Hartree–Fock": 11.19, "MP2": 6.889, "CCSD(T)": 7.421, "ZBL": 18.89, "Kr–C": 21.71, "Molière": 29.0}, {"distance_Å": 1.1, "r²SCAN": 4.246, "LDA": 2.656, "PBE0": 4.362, "ωB97M-V": 4.418, "Hartree–Fock": 7.459, "MP2": 4.207, "CCSD(T)": 4.334, "ZBL": 13.36, "Kr–C": 15.45, "Molière": 20.98}, {"distance_Å": 1.2, "r²SCAN": 2.584, "LDA": 1.066, "PBE0": 2.646, "ωB97M-V": 2.712, "Hartree–Fock": 5.163, "MP2": 2.841, "CCSD(T)": 2.67, "ZBL": 9.604, "Kr–C": 11.17, "Molière": 15.31}, {"distance_Å": 1.3, "r²SCAN": 1.664, "LDA": 0.294, "PBE0": 1.667, "ωB97M-V": 1.778, "Hartree–Fock": 3.723, "MP2": 1.804, "CCSD(T)": 1.7, "ZBL": 6.998, "Kr–C": 8.174, "Molière": 11.25}, {"distance_Å": 1.4, "r²SCAN": 1.158, "LDA": -0.018, "PBE0": 1.116, "ωB97M-V": 1.239, "Hartree–Fock": 2.797, "MP2": 1.224, "CCSD(T)": 1.18, "ZBL": 5.161, "Kr–C": 6.048, "Molière": 8.319}, {"distance_Å": 1.5, "r²SCAN": 0.799, "LDA": -0.091, "PBE0": 0.809, "ωB97M-V": 0.914, "Hartree–Fock": 2.177, "MP2": 0.848, "ZBL": 3.849, "Kr–C": 4.515, "Molière": 6.183}, {"distance_Å": 1.6, "r²SCAN": 0.575, "LDA": -0.023, "PBE0": 0.615, "ωB97M-V": 0.665, "Hartree–Fock": 1.741, "MP2": 0.625, "CCSD(T)": 0.756, "ZBL": 2.9, "Kr–C": 3.395, "Molière": 4.616}, {"distance_Å": 1.8, "r²SCAN": 0.352, "LDA": 0.067, "PBE0": 0.365, "ωB97M-V": 0.41, "Hartree–Fock": 1.163, "MP2": 0.332, "CCSD(T)": 0.483, "ZBL": 1.692, "Kr–C": 1.953, "Molière": 2.602}, {"distance_Å": 2.0, "r²SCAN": 0.243, "LDA": 0.021, "PBE0": 0.237, "ωB97M-V": 0.286, "Hartree–Fock": 0.789, "MP2": 0.223, "CCSD(T)": 0.397, "ZBL": 1.021, "Kr–C": 1.144, "Molière": 1.485}, {"distance_Å": 2.2, "r²SCAN": 0.17, "LDA": 0.0, "PBE0": 0.156, "ωB97M-V": 0.212, "Hartree–Fock": 0.529, "MP2": 0.141, "ZBL": 0.634, "Kr–C": 0.679, "Molière": 0.856}, {"distance_Å": 2.4, "r²SCAN": 0.116, "LDA": -0.013, "PBE0": 0.099, "ωB97M-V": 0.16, "Hartree–Fock": 0.349, "MP2": 0.126, "CCSD(T)": 0.239, "ZBL": 0.404, "Kr–C": 0.407, "Molière": 0.498}, {"distance_Å": 2.6, "r²SCAN": 0.076, "LDA": -0.021, "PBE0": 0.06, "ωB97M-V": 0.117, "Hartree–Fock": 0.226, "MP2": 0.078, "CCSD(T)": 0.154, "ZBL": 0.263, "Kr–C": 0.246, "Molière": 0.291}, {"distance_Å": 2.8, "r²SCAN": 0.048, "LDA": -0.025, "PBE0": 0.034, "ωB97M-V": 0.072, "Hartree–Fock": 0.144, "MP2": 0.045, "CCSD(T)": 0.088, "ZBL": 0.175, "Kr–C": 0.15, "Molière": 0.172}], "closest_approach": {"about": "The turning point of a head-on collision with that energy in the centre-of-mass frame, by interpolating each method's energies.", "values": [{"energy_eV": 1, "distance_Å": {"r²SCAN": 1.439, "LDA": 1.206, "PBE0": 1.432, "ωB97M-V": 1.47, "Hartree–Fock": 1.878, "MP2": 1.453, "ZBL": 2.008, "Kr–C": 2.051, "Molière": 2.143}, "formulas'_errors_in_%_of_r²SCAN's_distance": {"ZBL": 39.6, "Kr–C": 42.5, "Molière": 48.9}, "of_the_methods_but_Hartree–Fock": {"spread_in_%_of_r²SCAN's_distance": 18.3, "against_ZBL": "all stop the atoms closer together"}}, {"energy_eV": 3, "distance_Å": {"r²SCAN": 1.169, "LDA": 1.085, "PBE0": 1.174, "ωB97M-V": 1.178, "Hartree–Fock": 1.374, "MP2": 1.187, "CCSD(T)": 1.175, "ZBL": 1.588, "Kr–C": 1.644, "Molière": 1.75}, "formulas'_errors_in_%_of_r²SCAN's_distance": {"ZBL": 35.9, "Kr–C": 40.7, "Molière": 49.7}, "of_the_methods_but_Hartree–Fock": {"spread_in_%_of_r²SCAN's_distance": 8.7, "against_ZBL": "all stop the atoms closer together"}}, {"energy_eV": 10, "distance_Å": {"r²SCAN": 0.944, "LDA": 0.915, "PBE0": 0.946, "ωB97M-V": 0.948, "Hartree–Fock": 1.027, "MP2": 0.934, "CCSD(T)": 0.946, "ZBL": 1.188, "Kr–C": 1.235, "Molière": 1.339}, "formulas'_errors_in_%_of_r²SCAN's_distance": {"ZBL": 25.8, "Kr–C": 30.9, "Molière": 41.9}, "of_the_methods_but_Hartree–Fock": {"spread_in_%_of_r²SCAN's_distance": 3.5, "against_ZBL": "all stop the atoms closer together"}}, {"energy_eV": 30, "distance_Å": {"r²SCAN": 0.745, "LDA": 0.734, "PBE0": 0.745, "ωB97M-V": 0.747, "Hartree–Fock": 0.774, "MP2": 0.741, "CCSD(T)": 0.746, "ZBL": 0.874, "Kr–C": 0.91, "Molière": 0.99}, "formulas'_errors_in_%_of_r²SCAN's_distance": {"ZBL": 17.4, "Kr–C": 22.1, "Molière": 32.9}, "of_the_methods_but_Hartree–Fock": {"spread_in_%_of_r²SCAN's_distance": 1.7, "against_ZBL": "all stop the atoms closer together"}}, {"energy_eV": 100, "distance_Å": {"r²SCAN": 0.527, "LDA": 0.524, "PBE0": 0.527, "ωB97M-V": 0.527, "Hartree–Fock": 0.532, "MP2": 0.526, "CCSD(T)": 0.527, "ZBL": 0.592, "Kr–C": 0.616, "Molière": 0.652}, "formulas'_errors_in_%_of_r²SCAN's_distance": {"ZBL": 12.3, "Kr–C": 16.8, "Molière": 23.7}, "of_the_methods_but_Hartree–Fock": {"spread_in_%_of_r²SCAN's_distance": 0.6, "against_ZBL": "all stop the atoms closer together"}}, {"energy_eV": 300, "distance_Å": {"r²SCAN": 0.3615, "LDA": 0.3609, "PBE0": 0.3613, "ωB97M-V": 0.3614, "Hartree–Fock": 0.3622, "MP2": 0.3613, "CCSD(T)": 0.3612, "ZBL": 0.3905, "Kr–C": 0.4032, "Molière": 0.4078}, "formulas'_errors_in_%_of_r²SCAN's_distance": {"ZBL": 8.0, "Kr–C": 11.5, "Molière": 12.8}, "of_the_methods_but_Hartree–Fock": {"spread_in_%_of_r²SCAN's_distance": 0.2, "against_ZBL": "all stop the atoms closer together"}}, {"energy_eV": 1000, "distance_Å": {"r²SCAN": 0.2213, "LDA": 0.2211, "PBE0": 0.2213, "ωB97M-V": 0.2213, "Hartree–Fock": 0.2216, "MP2": 0.2213, "CCSD(T)": 0.2213, "ZBL": 0.2262, "Kr–C": 0.23, "Molière": 0.2256}, "formulas'_errors_in_%_of_r²SCAN's_distance": {"ZBL": 2.2, "Kr–C": 3.9, "Molière": 1.9}, "of_the_methods_but_Hartree–Fock": {"spread_in_%_of_r²SCAN's_distance": 0.1, "against_ZBL": "all stop the atoms closer together"}}, {"energy_eV": 3000, "distance_Å": {"r²SCAN": 0.1218, "LDA": 0.1217, "PBE0": 0.1218, "ωB97M-V": 0.1218, "Hartree–Fock": 0.1218, "MP2": 0.1218, "CCSD(T)": 0.1218, "ZBL": 0.1227, "Kr–C": 0.1242, "Molière": 0.1208}, "formulas'_errors_in_%_of_r²SCAN's_distance": {"ZBL": 0.8, "Kr–C": 2.0, "Molière": -0.8}, "of_the_methods_but_Hartree–Fock": {"spread_in_%_of_r²SCAN's_distance": 0.0, "against_ZBL": "all stop the atoms closer together"}}]}, "momentum_transfer_cross_section": {"about": "The classical scattering integral of 1 − cos θ over the impact area, at that energy in the centre-of-mass frame, by our own quadrature. A calculated curve counts only where it's positive, so the pair's attraction is left out. The nuclear stopping is the energy that the moving atom loses to one at rest, integrated over the impact area, and so is that area times half its loss in a head-on collision. It's for the elements' mean masses, and leaves out electronic stopping.", "values": [{"energy_eV": 100, "area_Å²": {"r²SCAN": 1.11, "LDA": 1.1, "PBE0": 1.11, "ωB97M-V": 1.11, "Hartree–Fock": 1.15, "MP2": 1.1, "CCSD(T)": 1.11, "ZBL": 1.44, "Kr–C": 1.56, "Molière": 1.8}, "formulas'_errors_in_%_of_r²SCAN's_area": {"ZBL": 29.5, "Kr–C": 40.3, "Molière": 62.4}, "nuclear_stopping": {"He on Ni": {"energy_in_the_laboratory_eV": 107, "eV_Å²": {"r²SCAN": 14.2, "ZBL": 18.3}}, "Ni on He": {"energy_in_the_laboratory_eV": 1566, "eV_Å²": {"r²SCAN": 208.0, "ZBL": 269.0}}}}, {"energy_eV": 300, "area_Å²": {"r²SCAN": 0.546, "LDA": 0.545, "PBE0": 0.545, "ωB97M-V": 0.546, "Hartree–Fock": 0.549, "MP2": 0.545, "CCSD(T)": 0.545, "ZBL": 0.661, "Kr–C": 0.711, "Molière": 0.764}, "formulas'_errors_in_%_of_r²SCAN's_area": {"ZBL": 21.0, "Kr–C": 30.2, "Molière": 39.8}, "nuclear_stopping": {"He on Ni": {"energy_in_the_laboratory_eV": 320, "eV_Å²": {"r²SCAN": 20.9, "ZBL": 25.3}}, "Ni on He": {"energy_in_the_laboratory_eV": 4699, "eV_Å²": {"r²SCAN": 307.0, "ZBL": 371.0}}}}, {"energy_eV": 1000, "area_Å²": {"r²SCAN": 0.222, "LDA": 0.222, "PBE0": 0.222, "ωB97M-V": 0.222, "Hartree–Fock": 0.222, "MP2": 0.222, "CCSD(T)": 0.222, "ZBL": 0.244, "Kr–C": 0.256, "Molière": 0.253}, "formulas'_errors_in_%_of_r²SCAN's_area": {"ZBL": 9.9, "Kr–C": 15.3, "Molière": 14.2}, "nuclear_stopping": {"He on Ni": {"energy_in_the_laboratory_eV": 1068, "eV_Å²": {"r²SCAN": 28.3, "ZBL": 31.1}}, "Ni on He": {"energy_in_the_laboratory_eV": 15664, "eV_Å²": {"r²SCAN": 415.0, "ZBL": 456.0}}}}, {"energy_eV": 3000, "area_Å²": {"r²SCAN": 0.0792, "LDA": 0.0792, "PBE0": 0.0792, "ωB97M-V": 0.0792, "Hartree–Fock": 0.0793, "MP2": 0.0792, "CCSD(T)": 0.0792, "ZBL": 0.0816, "Kr–C": 0.084, "Molière": 0.0805}, "formulas'_errors_in_%_of_r²SCAN's_area": {"ZBL": 3.0, "Kr–C": 6.0, "Molière": 1.6}, "nuclear_stopping": {"He on Ni": {"energy_in_the_laboratory_eV": 3205, "eV_Å²": {"r²SCAN": 30.3, "ZBL": 31.2}}, "Ni on He": {"energy_in_the_laboratory_eV": 46991, "eV_Å²": {"r²SCAN": 445.0, "ZBL": 458.0}}}}]}, "electronic_states": {"about": "In r²SCAN. The screening is the energy as a share of the bare nuclei's repulsion. The spin is the excess of electrons with one spin over those with the other, or 2S. Where S² is well over S(S + 1), the determinant mixes several spin states, and its spin needn't be the true ground state's. Other methods' spins are given where their lowest configuration's differs. A dipole is positive if the second atom's end is. The next configuration's energy is over the lowest's, and is given only where one that was run lies within 1 eV. It has to differ in its numbers of σ, π, δ or φ electrons, or of doubly filled orbitals.", "values": [{"distance_Å": 0.05, "screening": 0.686, "electrons": "14 σ, 12 π, 4 δ", "spin": 0, "S²": 0.0, "highest_filled_level_eV": -5.85, "dipole_D": 0.69, "starts_tried": 4}, {"distance_Å": 0.07, "screening": 0.605, "electrons": "14 σ, 12 π, 4 δ", "spin": 0, "S²": 0.0, "highest_filled_level_eV": -5.79, "dipole_D": 0.89, "starts_tried": 5}, {"distance_Å": 0.1, "screening": 0.508, "electrons": "14 σ, 12 π, 4 δ", "spin": 0, "S²": 0.0, "highest_filled_level_eV": -5.74, "dipole_D": 1.03, "starts_tried": 5}, {"distance_Å": 0.125, "screening": 0.446, "electrons": "14 σ, 12 π, 4 δ", "spin": 0, "S²": 0.0, "highest_filled_level_eV": -5.73, "dipole_D": 1.09, "starts_tried": 5}, {"distance_Å": 0.15, "screening": 0.393, "electrons": "14 σ, 12 π, 4 δ", "spin": 0, "S²": 0.0, "highest_filled_level_eV": -5.74, "dipole_D": 1.15, "starts_tried": 5}, {"distance_Å": 0.2, "screening": 0.306, "electrons": "14 σ, 12 π, 4 δ", "spin": 0, "S²": 0.0, "highest_filled_level_eV": -5.77, "dipole_D": 1.26, "starts_tried": 5}, {"distance_Å": 0.25, "screening": 0.237, "electrons": "14 σ, 12 π, 4 δ", "spin": 0, "S²": 0.0, "highest_filled_level_eV": -5.83, "dipole_D": 1.38, "starts_tried": 5}, {"distance_Å": 0.3, "screening": 0.183, "electrons": "14 σ, 12 π, 4 δ", "spin": 0, "S²": 0.0, "highest_filled_level_eV": -5.92, "dipole_D": 1.54, "starts_tried": 5}, {"distance_Å": 0.35, "screening": 0.142, "electrons": "14 σ, 12 π, 4 δ", "spin": 0, "S²": 0.0, "highest_filled_level_eV": -6.05, "dipole_D": 1.71, "starts_tried": 5}, {"distance_Å": 0.4, "screening": 0.112, "electrons": "14 σ, 12 π, 4 δ", "spin": 0, "S²": 0.0, "highest_filled_level_eV": -6.19, "dipole_D": 1.87, "starts_tried": 5}, {"distance_Å": 0.45, "screening": 0.0898, "electrons": "14 σ, 12 π, 4 δ", "spin": 0, "S²": 0.0, "highest_filled_level_eV": -5.96, "dipole_D": 2.0, "starts_tried": 5}, {"distance_Å": 0.5, "screening": 0.0729, "electrons": "14 σ, 12 π, 4 δ", "spin": 0, "S²": 0.0, "highest_filled_level_eV": -5.75, "dipole_D": 2.08, "starts_tried": 5}, {"distance_Å": 0.6, "screening": 0.0492, "electrons": "14 σ, 12 π, 4 δ", "spin": 0, "S²": 0.0, "highest_filled_level_eV": -5.37, "dipole_D": 2.11, "starts_tried": 8}, {"distance_Å": 0.7, "screening": 0.0332, "electrons": "14 σ, 12 π, 4 δ", "spin": 0, "S²": 0.0, "highest_filled_level_eV": -5.04, "dipole_D": 1.99, "starts_tried": 8}, {"distance_Å": 0.8, "screening": 0.022, "electrons": "14 σ, 12 π, 4 δ", "spin": 0, "S²": 0.0, "highest_filled_level_eV": -4.7, "dipole_D": 1.77, "starts_tried": 10}, {"distance_Å": 0.9, "screening": 0.0142, "electrons": "14 σ, 12 π, 4 δ", "spin": 0, "S²": 0.0, "highest_filled_level_eV": -4.38, "dipole_D": 1.51, "starts_tried": 14}, {"distance_Å": 1.0, "screening": 0.00906, "electrons": "14 σ, 12 π, 4 δ", "spin": 0, "S²": 0.0, "highest_filled_level_eV": -4.11, "dipole_D": 1.23, "spin_in_other_methods": {"Hartree–Fock": 2}, "starts_tried": 14}, {"distance_Å": 1.1, "screening": 0.00579, "electrons": "14 σ, 12 π, 4 δ", "spin": 0, "S²": 0.0, "highest_filled_level_eV": -3.87, "dipole_D": 0.96, "spin_in_other_methods": {"Hartree–Fock": 2}, "next_configuration_eV": 0.88, "starts_tried": 14}, {"distance_Å": 1.2, "screening": 0.00385, "electrons": "14 σ, 12 π, 4 δ", "spin": 0, "S²": 0.16, "highest_filled_level_eV": -3.65, "dipole_D": 0.38, "spin_in_other_methods": {"Hartree–Fock": 2}, "next_configuration_eV": 0.47, "starts_tried": 15}, {"distance_Å": 1.3, "screening": 0.00268, "electrons": "14 σ, 12 π, 4 δ", "spin": 0, "S²": 0.47, "highest_filled_level_eV": -3.63, "dipole_D": -0.45, "spin_in_other_methods": {"Hartree–Fock": 2}, "next_configuration_eV": 0.2, "starts_tried": 15}, {"distance_Å": 1.4, "screening": 0.00201, "electrons": "14 σ, 12 π, 4 δ", "spin": 0, "S²": 0.66, "highest_filled_level_eV": -3.62, "dipole_D": -0.94, "spin_in_other_methods": {"Hartree–Fock": 2}, "next_configuration_eV": 0.03, "starts_tried": 17}, {"distance_Å": 1.5, "screening": 0.00149, "electrons": "15 σ, 12 π, 3 δ", "spin": 2, "S²": 2.01, "highest_filled_level_eV": -4.55, "dipole_D": -2.04, "spin_in_other_methods": {"LDA": 0, "PBE0": 0}, "next_configuration_eV": 0.08, "starts_tried": 21}, {"distance_Å": 1.6, "screening": 0.00114, "electrons": "15 σ, 12 π, 3 δ", "spin": 2, "S²": 2.01, "highest_filled_level_eV": -4.54, "dipole_D": -1.91, "spin_in_other_methods": {"LDA": 0}, "next_configuration_eV": 0.15, "starts_tried": 17}, {"distance_Å": 1.8, "screening": 0.000786, "electrons": "15 σ, 12 π, 3 δ", "spin": 2, "S²": 2.01, "highest_filled_level_eV": -4.46, "dipole_D": -1.61, "next_configuration_eV": 0.14, "starts_tried": 18}, {"distance_Å": 2.0, "screening": 0.000603, "electrons": "15 σ, 12 π, 3 δ", "spin": 2, "S²": 2.01, "highest_filled_level_eV": -4.51, "dipole_D": -1.29, "next_configuration_eV": 0.14, "starts_tried": 18}, {"distance_Å": 2.2, "screening": 0.000465, "electrons": "15 σ, 12 π, 3 δ", "spin": 2, "S²": 2.01, "highest_filled_level_eV": -4.62, "dipole_D": -0.99, "next_configuration_eV": 0.09, "starts_tried": 23}, {"distance_Å": 2.4, "screening": 0.000345, "electrons": "15 σ, 12 π, 3 δ", "spin": 2, "S²": 2.01, "highest_filled_level_eV": -4.73, "dipole_D": -0.73, "next_configuration_eV": 0.06, "starts_tried": 24}, {"distance_Å": 2.6, "screening": 0.000244, "electrons": "15 σ, 12 π, 3 δ", "spin": 2, "S²": 2.01, "highest_filled_level_eV": -4.82, "dipole_D": -0.52, "next_configuration_eV": 0.04, "starts_tried": 26}, {"distance_Å": 2.8, "screening": 0.000166, "electrons": "15 σ, 12 π, 3 δ", "spin": 2, "S²": 2.01, "highest_filled_level_eV": -4.89, "dipole_D": -0.36, "next_configuration_eV": 0.03, "starts_tried": 26}]}, "convergence_with_the_basis": [{"distance_Å": 0.125, "r²SCAN_eV": {"double_zeta": 2878.9, "triple_zeta": 2874.8, "quadruple_zeta": 2874.3}, "triple_over_quadruple_in_%": 0.0}, {"distance_Å": 0.35, "r²SCAN_eV": {"double_zeta": 330.3, "triple_zeta": 327.5, "quadruple_zeta": 326.7}, "triple_over_quadruple_in_%": 0.2}, {"distance_Å": 0.7, "r²SCAN_eV": {"double_zeta": 38.96, "triple_zeta": 38.27, "quadruple_zeta": 38.21}, "triple_over_quadruple_in_%": 0.2}, {"distance_Å": 1.2, "r²SCAN_eV": {"double_zeta": 2.614, "triple_zeta": 2.584, "quadruple_zeta": 2.592}, "triple_over_quadruple_in_%": -0.3}], "against_VASP": {"about": "How close VASP's PAW files can come. These are other runs than those above: r²SCAN without spin and with Fermi smearing of 0.3 eV, for the pair and its atoms, so that both codes treat spin and occupations alike. The values are free energies. VASP had its PBE-made files, a cubic box of 11 Å and the stated cutoff. Its error is against PySCF with all electrons, and includes those of its frozen cores, its overlapping spheres, its cutoff and its box, and that of PySCF's basis. The box's reached 3.5% in tests with Cs, at 3 eV. VASP's error is given as a percentage only where the all-electron repulsion is over 3 eV. A null is a run that didn't converge or finish, as VASP's may not where its spheres overlap far.", "values": [{"distance_Å": 0.45, "all_electrons_eV": 160.6, "VASP_eV": {"He and Ni at 400 eV": 162.4, "He and Ni_pv at 400 eV": 237.7, "He_GW and Ni_sv_GW at 900 eV": 247.3}, "error_in_%": {"He and Ni at 400 eV": 1.1, "He and Ni_pv at 400 eV": 48.0, "He_GW and Ni_sv_GW at 900 eV": 54.0}}, {"distance_Å": 0.5, "all_electrons_eV": 117.3, "VASP_eV": {"He and Ni at 400 eV": 124.8, "He and Ni_pv at 400 eV": 173.0, "He_GW and Ni_sv_GW at 900 eV": 176.4}, "error_in_%": {"He and Ni at 400 eV": 6.4, "He and Ni_pv at 400 eV": 47.5, "He_GW and Ni_sv_GW at 900 eV": 50.5}}, {"distance_Å": 0.6, "all_electrons_eV": 65.77, "VASP_eV": {"He and Ni at 400 eV": 73.11, "He and Ni_pv at 400 eV": 91.39, "He_GW and Ni_sv_GW at 900 eV": 90.8}, "error_in_%": {"He and Ni at 400 eV": 11.2, "He and Ni_pv at 400 eV": 39.0, "He_GW and Ni_sv_GW at 900 eV": 38.1}}, {"distance_Å": 0.7, "all_electrons_eV": 37.97, "VASP_eV": {"He and Ni at 400 eV": 41.72, "He and Ni_pv at 400 eV": 47.94, "He_GW and Ni_sv_GW at 900 eV": 47.37}, "error_in_%": {"He and Ni at 400 eV": 9.9, "He and Ni_pv at 400 eV": 26.3, "He_GW and Ni_sv_GW at 900 eV": 24.7}}, {"distance_Å": 0.8, "all_electrons_eV": 21.89, "VASP_eV": {"He and Ni at 400 eV": 23.24, "He and Ni_pv at 400 eV": 25.21, "He_GW and Ni_sv_GW at 900 eV": 24.9}, "error_in_%": {"He and Ni at 400 eV": 6.2, "He and Ni_pv at 400 eV": 15.2, "He_GW and Ni_sv_GW at 900 eV": 13.8}}, {"distance_Å": 0.9, "all_electrons_eV": 12.44, "VASP_eV": {"He and Ni at 400 eV": 12.75, "He and Ni_pv at 400 eV": 13.5, "He_GW and Ni_sv_GW at 900 eV": 13.24}, "error_in_%": {"He and Ni at 400 eV": 2.5, "He and Ni_pv at 400 eV": 8.5, "He_GW and Ni_sv_GW at 900 eV": 6.4}}, {"distance_Å": 1.0, "all_electrons_eV": 6.965, "VASP_eV": {"He and Ni at 400 eV": 7.006, "He and Ni_pv at 400 eV": 7.362, "He_GW and Ni_sv_GW at 900 eV": 7.149}, "error_in_%": {"He and Ni at 400 eV": 0.6, "He and Ni_pv at 400 eV": 5.7, "He_GW and Ni_sv_GW at 900 eV": 2.6}}, {"distance_Å": 1.1, "all_electrons_eV": 3.86, "VASP_eV": {"He and Ni at 400 eV": 3.902, "He and Ni_pv at 400 eV": 4.053, "He_GW and Ni_sv_GW at 900 eV": 3.926}, "error_in_%": {"He and Ni at 400 eV": 1.1, "He and Ni_pv at 400 eV": 5.0, "He_GW and Ni_sv_GW at 900 eV": 1.7}}, {"distance_Å": 1.2, "all_electrons_eV": 2.148, "VASP_eV": {"He and Ni at 400 eV": 2.217, "He and Ni_pv at 400 eV": 2.241, "He_GW and Ni_sv_GW at 900 eV": 2.2}}, {"distance_Å": 1.3, "all_electrons_eV": 1.236, "VASP_eV": {"He and Ni at 400 eV": 1.295, "He and Ni_pv at 400 eV": 1.284, "He_GW and Ni_sv_GW at 900 eV": 1.275}}, {"distance_Å": 1.4, "all_electrons_eV": 0.767, "VASP_eV": {"He and Ni at 400 eV": 0.811, "He and Ni_pv at 400 eV": 0.797, "He_GW and Ni_sv_GW at 900 eV": 0.793}}, {"distance_Å": 1.5, "all_electrons_eV": 0.534, "VASP_eV": {"He and Ni at 400 eV": 0.567, "He and Ni_pv at 400 eV": 0.558, "He_GW and Ni_sv_GW at 900 eV": 0.553}}, {"distance_Å": 1.6, "all_electrons_eV": 0.418, "VASP_eV": {"He and Ni at 400 eV": 0.447, "He and Ni_pv at 400 eV": 0.429, "He_GW and Ni_sv_GW at 900 eV": 0.434}}]}, "notes_on_the_results": {"doubts": ["The free Ni atom was run several times, for different pairs, and ended in determinants within 0.001 eV of each other, which differ in how its open shell is filled. Their highest filled levels run from -5.02 to -4.99 eV, so that level is unsure by 0.6%.", "CCSD(T) isn't given at 1.5, 2.2 Å, where it probably missed its lowest state.", "At 1.2, 1.3, 1.8, 2, 2.2 Å a coupled-cluster amplitude is over 0.25, so one determinant describes the pair poorly, and MP2 and CCSD(T) are less sure there."]}, "run_times": ["a free atom's levels in PySCF, in r²SCAN and then Hartree–Fock, to choose its frozen core, 2 runs (1 atoms): 2 to 14 s each on 16 vCPUs (AMD EPYC).", "all-electron runs of a free atom in PySCF: a search of its configurations in r²SCAN, and then LDA, PBE0, ωB97M-V, Hartree–Fock, MP2 and CCSD(T), 2 runs (1 atoms): 6 to 200 s each on 16 vCPUs (AMD EPYC).", "all-electron runs of the pair at each distance in PySCF: a search of its configurations in r²SCAN, and then LDA, PBE0, ωB97M-V, Hartree–Fock, MP2 and CCSD(T) (2 atoms): 2,742 s on 16 vCPUs (AMD EPYC).", "a search of the pair's configurations, in all-electron Hartree–Fock in PySCF (2 atoms): 231 s on 16 vCPUs (AMD EPYC).", "all-electron runs of a free atom in PySCF, from each high-spin filling of its s and d orbitals: r²SCAN, LDA, PBE0, ωB97M-V, Hartree–Fock, MP2 and CCSD(T) (1 atoms): 283 s on 16 vCPUs (Intel Xeon).", "all-electron r²SCAN single points without spin in PySCF, of the pair and its atoms (2 atoms): 60 s on 16 vCPUs (Intel Xeon)."]}